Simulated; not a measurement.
{"formula": "NaPdCl4", "space_group": "P2_1/c", "property": "band gap", "method": {"name": "HSE06, without phonons or spin–orbit coupling", "program": "dft", "known_error": "In our one test on a magnet of a 4d or 5d metal HSE06's gap was about 2 eV wider than the measured one, and in 44 magnetic insulators of 3d metals it missed by 0.7 eV on average."}, "notes": ["Whether the gap is direct is judged in the zone of the magnetic cell, which is 4 times as large as the crystal's primitive cell and folds its bands.", "The remaining notes are on the crystal's structure and ground state.", "r²SCAN+rVV10 can choose the wrong magnetic order, or give one to a crystal that really has none."], "structure": {"cell": {"a": 6.701, "b": 3.73, "c": 11.39, "beta": 105.17}, "sites": [["Na", "2a", 0, 0, 0], ["Pd", "2d", 0.5, 0, 0.5], ["Cl", "4e", 0.1636, 0.0003, 0.375], ["Cl", "4e", 0.4133, 0.5455, 0.6223]], "relaxed_in": "r²SCAN+rVV10", "starting_structure": "a calculated one from the Alexandria database"}, "values": {"band_gap_eV": 1.99, "gap_type": "indirect, but nearly direct", "least_direct_gap_eV": 2.01, "sizes_of_the_largest_moments_within_atomic_spheres_μB": {"Pd": 0.57, "Cl": 0.16}}, "ground_state": {"method": "r²SCAN+rVV10", "program": "dft", "energy_above_hull_meV_per_atom": 39, "band_gap_eV": 0.9, "magnetic_order": "antiferromagnetic"}, "run_times": {"this_property": ["HSE06 single point with band energies (48 atoms, 6 k-points, bands at 11 k-points, spin-polarised): 4.0 min on 32 vCPUs (Intel Xeon)."]}}